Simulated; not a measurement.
{"formula": "LiEuGe2", "space_group": "Pnma", "property": "relaxed structure and formation energy", "method": {"name": "r²SCAN", "program": "dft", "known_error": "On alloys and other crystals with few anions or none in our tests, it missed measured formation enthalpies by 0.05 eV per atom and volumes by 1.5% on average. Its competing phases and elements may have used one too. Put on one zero, their energies agreed within 0.13 meV per atom in nine of ten, but about one magnetic run in fifty ended in another state."}, "notes": ["A learned potential took the relaxation's first steps, and DFT finished it. No distortion of lower symmetry was looked for, except any that an order of spins or orbitals brings, so the crystal may be unstable against one.", "The hull is built from a list of measured and predicted phases of these elements, in the same method. Most of those were relaxed by a learned potential and then loosely by DFT, which in a few left the potential's cell as it was.", "The states at the Fermi level are averaged over about 0.1 eV.", "A label such as Ge1 counts that element's sites, in the structure's order.", "Our list of phases has no other structure of this formula, so none was compared.", "r²SCAN puts Eu's filled 4f levels too high, which narrows the gap of a compound of divalent Eu or closes it, and its volume can be 5% too small.", "A non-collinear magnetic order, of which none was calculated, may be lower.", "r²SCAN can choose the wrong magnetic order in a metal."], "structure": {"cell": {"a": 8.027, "b": 3.959, "c": 10.832}, "sites": [["Li", "4c", 0.0059, 0.25, 0.1103], ["Eu", "4c", 0.3659, 0.25, 0.8657], ["Ge", "4c", 0.2736, 0.25, 0.5661], ["Ge", "4c", 0.3376, 0.25, 0.1794]], "relaxed_in": "r²SCAN", "before_relaxation": {"source": "a measured one from the Crystallography Open Database", "space_group": "Pnma", "cell": {"a": 8.073, "b": 3.973, "c": 11.01}, "sites": [["Li", "4c", 0.0027, 0.25, 0.113], ["Eu", "4c", 0.3642, 0.25, 0.8658], ["Ge", "4c", 0.2756, 0.25, 0.5666], ["Ge", "4c", 0.3341, 0.25, 0.1776]]}}, "values": {"formation_energy_eV_per_atom": -0.655, "energy_above_hull_meV_per_atom": 0, "cohesive_energy_eV_per_atom": 3.53, "band_gap_eV": 0.0, "states_at_fermi_level_per_eV_per_atom": 0.58, "unenhanced_sommerfeld_coefficient_mJ_per_K2_per_mol_of_atoms": 1.37, "density_g_per_cm3": 5.87, "volume_Å3_per_atom": 21.51, "magnetic_order": "antiferromagnetic", "kind_of_order_is_decided_in_this_method": true, "net_moment_μB_per_formula_unit": 0.0, "dimensions_of_bonding": 3, "is_polar": false, "nearest_neighbours_Å": {"Ge–Ge": 2.49, "Li–Ge": 2.65, "Eu–Ge": 3.13}, "neighbours": {"Li": "5 Ge at 2.65 to 2.77 Å, 2 Li at 3.10 Å and 4 Eu (2 at 3.55 and 2 at 3.59 Å)", "Eu": "9 Ge at 3.13 to 3.40 Å and 4 Li (2 at 3.55 and 2 at 3.59 Å)", "Ge1": "2 Ge at 2.49 Å, 3 Li (1 at 2.67 and 2 at 2.70 Å) and 4 Eu (2 at 3.14, 1 at 3.33 and 1 at 3.36 Å)", "Ge2": "2 Ge at 2.49 Å, 2 Li at 2.65 and 2.77 Å and 5 Eu (2 at 3.13, 2 at 3.27 and 1 at 3.40 Å)"}, "shortest_distances_of_other_pairs_Å": {"Eu–Eu": 3.96}, "lowest_mixture_of_other_formulas": [{"formula": "LiEu2Ge3", "space_group": "Pnnm", "share_of_atoms": 0.75, "formation_energy_eV_per_atom": -0.701, "structure_is_from": "the Materials Project"}, {"formula": "LiGe", "space_group": "I4_1/a", "share_of_atoms": 0.25, "formation_energy_eV_per_atom": -0.302, "structure_is_from": "the Materials Project"}], "energy_above_that_mixture_meV_per_atom": -53}, "measured": ["Measured at 200 K: a = 8.073 Å, b = 3.973 Å and c = 11.010 Å (Bobev et al., Inorganic Chemistry, 2011; COD 4327897). The relaxed volume is 2.5% smaller. In the measured cell, the relaxed fractional coordinates put every atom within 0.04 Å of its measured place.", "Measured: volume 22.07 Å³/atom (200 K, diffraction)."], "notes_on_the_results": {"notes": ["The formation energy is relative to bcc Li, distorted bcc Eu (antiferromagnetic in r²SCAN) and diamond Ge.", "The relaxed crystal is itself among the listed phases, one from the Materials Project, and the Materials Project or the COD lists a sample in its space group."]}, "run_times": {"relaxation_and_ground_state": ["r²SCAN single point (16 atoms, 36 k-points, spin-polarised): 27 s on 4 vCPUs (AMD EPYC).", "r²SCAN single point, 15 runs (spin-polarised): from 13 s (16 atoms, 144 k-points, light settings) to 52 s (32 atoms, 144 k-points) on 16 vCPUs (AMD EPYC), summing to 6.6 min.", "r²SCAN relaxation (16 atoms, 120 k-points, spin-polarised, 7 steps): 34 s on 16 vCPUs (AMD EPYC).", "r²SCAN single point with band energies (32 atoms, 144 k-points, bands at 142 k-points, spin-polarised): 3.8 min on 16 vCPUs (AMD EPYC).", "Together these used 3.0 vCPU-hours."]}}